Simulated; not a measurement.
{"formula": "NiHfF6", "space_group": "R-3", "property": "band gap", "method": {"name": "HSE06, without phonons or spin–orbit coupling, but for the values that name the coupling", "program": "dft", "known_error": "In our tests on 44 magnetic insulators of 3d metals, HSE06 missed the measured gap, mostly an edge of absorption, by 0.7 eV on average, and was usually too wide."}, "notes": ["Whether the gap is direct is judged in the zone of the magnetic cell, which is twice as large as the crystal's primitive cell and folds its bands.", "Excitations within a partly filled d shell can absorb light far below this gap.", "That is with the moments along c, and is only an estimate, since a magnet's band edges may be other states in the two methods.", "The remaining notes are on the crystal's structure and ground state.", "r²SCAN+U can choose the wrong magnetic order, or give one to a crystal that really has none."], "values": {"band_gap_eV": 6.6, "gap_type": "indirect, but nearly direct", "least_direct_gap_eV": 6.62, "band_gap_with_spin_orbit_eV": 6.57, "sizes_of_the_largest_moments_within_atomic_spheres_μB": {"Ni": 1.78}}, "structure": {"cell": {"a": 5.307, "c": 13.925}, "sites": [["Ni", "3a", 0, 0, 0], ["Hf", "3b", 0, 0, 0.5], ["F", "18f", -0.0011, 0.3951, 0.2498]], "relaxed_in": "r²SCAN+U (U = 2.4 eV on Ni)", "starting_structure": "a calculated one, made by putting other elements into a structure from the Materials Project or the Crystallography Open Database and relaxing it with the learned potential PET-OMat"}, "ground_state": {"method": "r²SCAN+U", "program": "dft", "energy_above_hull_meV_per_atom": 13, "band_gap_eV": 5.52, "band_gap_with_spin_orbit_eV": 5.49, "magnetic_order": "antiferromagnetic"}, "notes_on_the_results": {"notes": ["The gap with spin–orbit coupling is HSE06's, less the 0.03 eV that the coupling takes from the gap in r²SCAN+U on this structure."]}, "run_times": {"this_property": ["HSE06 single point with band energies (16 atoms, 24 k-points, bands at 6 k-points, spin-polarised): 45 s on 16 vCPUs (AMD EPYC)."]}}